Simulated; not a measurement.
{"formula": "MoPd5", "space_group": "P-62m", "property": "relaxed structure and formation energy", "method": {"name": "r²SCAN", "program": "dft", "known_error": "On alloys and other crystals with few anions or none in our tests, it missed measured formation enthalpies by 0.05 eV per atom and volumes by 1.5% on average. Its competing phases and elements may have used any of our builds. Put on one zero, their energies agreed within 0.13 meV per atom in nine of ten, but about one magnetic run in fifty ended in another state."}, "notes": ["A learned potential took the relaxation's first steps, and DFT finished it. No distortion of lower symmetry was looked for, except any that an order of spins or orbitals brings, so the crystal may be unstable against one.", "The hull is built from a list of measured and predicted phases of these elements, in the same method. Most of those were relaxed by a learned potential and then loosely by DFT, which in a few left the potential's cell as it was.", "In our tests the cohesive energies of 22 transition metals missed by 0.4 eV per atom on average, and a compound carries its elements' errors in proportion.", "The states at the Fermi level are averaged over about 0.1 eV.", "A label such as Pd1 counts that element's sites, in the structure's order.", "The formation energy is relative to bcc Mo and fcc Pd (ferromagnetic in r²SCAN, unlike the real metal; the moments lower that metal by about 10 meV per Pd atom)."], "structure": {"cell": {"a": 4.8, "c": 4.462}, "sites": [["Mo", "1a", 0, 0, 0], ["Pd", "2c", "1/3", "2/3", 0], ["Pd", "3g", 0.3276, 0, 0.5]], "relaxed_in": "r²SCAN", "before_relaxation": {"source": "a calculated one from the Alexandria database", "space_group": "P-62m", "cell": {"a": 4.842, "c": 4.509}, "sites": [["Mo", "1a", 0, 0, 0], ["Pd", "2c", "1/3", "2/3", 0], ["Pd", "3g", 0.3281, 0, 0.5]]}}, "values": {"formation_energy_eV_per_atom": -0.043, "energy_above_hull_meV_per_atom": 46, "cohesive_energy_eV_per_atom": 4.4, "band_gap_eV": 0.0, "states_at_fermi_level_per_eV_per_atom": 0.99, "unenhanced_sommerfeld_coefficient_mJ_per_K2_per_mol_of_atoms": 2.33, "density_g_per_cm3": 11.71, "volume_Å3_per_atom": 14.84, "magnetic_order": "none", "dimensions_of_bonding": 3, "is_polar": false, "nearest_neighbours_Å": {"Pd–Pd": 2.72, "Mo–Pd": 2.73}, "neighbours": {"Mo": "12 Pd (6 at 2.73 and 6 at 2.77 Å) [anticuboctahedron]", "Pd1": "9 Pd (6 at 2.75 and 3 at 2.77 Å) and 3 Mo at 2.77 Å [anticuboctahedron]", "Pd2": "10 Pd (2 at 2.72, 4 at 2.75 and 4 at 2.80 Å) and 2 Mo at 2.73 Å [anticuboctahedron]"}, "lowest_mixture_of_other_formulas": [{"formula": "MoPd8", "space_group": "I4/mmm", "share_of_atoms": 0.75, "formation_energy_eV_per_atom": -0.092, "structure_is_from": "Alexandria"}, {"formula": "MoPd2", "space_group": "Immm", "share_of_atoms": 0.25, "formation_energy_eV_per_atom": -0.079, "structure_is_from": "the Materials Project"}], "energy_above_that_mixture_meV_per_atom": 46}, "notes_on_the_results": {"notes": ["Another structure of this formula, one from Alexandria in space group Cmmm, lies 15 meV per atom below the crystal. That structure has a formation energy of −0.057 eV per atom and 14.9 Å³ per atom, and is listed with 6 atoms in its primitive cell. On its own mesh of k-points, that structure's gap is zero in r²SCAN.", "No lower state came from starting with parallel or opposed spins."]}, "run_times": {"relaxation_and_ground_state": ["The learned potential PET-MAD, first guess at the structure, which DFT may not use (6 atoms): 7 s on 4 vCPUs (AMD EPYC).", "r²SCAN single point, 13 runs: from 12 s (6 atoms, 8×8×8 k-mesh, light settings) to 83 s (6 atoms, 8×8×8 k-mesh, spin-polarised, light settings) on 4 vCPUs (Intel Xeon), summing to 7.7 min.", "r²SCAN single point, 2 runs (12 atoms, 256 k-points, spin-polarised, light settings): 25 to 28 s each on 16 vCPUs (Intel Xeon).", "r²SCAN relaxation (6 atoms, 576 k-points, 6 steps): 32 s on 4 vCPUs (Intel Xeon).", "r²SCAN single point with band energies (6 atoms, 576 k-points, bands at 210 k-points): 42 s on 4 vCPUs (Intel Xeon).", "Together these used 50 vCPU-minutes."]}}